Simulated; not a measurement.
{"formula": "LaCu3Au2", "space_group": "P6/mmm", "property": "Bader charges", "method": {"name": "r²SCAN, with Bader's analysis of the density", "program": "our DFT code", "known_error": "In our tests on over 100 crystals, our DFT code's and VASP's mean charges of an element differed by 0.01 e in the median, and by about 0.3 e at most, in perchlorates, where our DFT code's match a calculation with all the electrons."}, "notes": ["A Bader charge is not an oxidation state: in a salt it's usually smaller, and in an alloy it also counts how the atoms share the space.", "Our own script averages the atoms' charges, and gives any maximum of the density on a bond between two like atoms of a non-metal or metalloid to those atoms.", "Electrons between the atoms, as in an electride, count as an atom's unless the density has a maximum there.", "The values leave out spin–orbit coupling."], "values": {"mean_charges_e": {"La": 1.63, "Cu": -0.01, "Au": -0.8}, "mean_basin_volumes_Å3": {"La": 21.6, "Cu": 14.7, "Au": 20.8}}, "structure": {"cell": {"a": 5.372, "c": 4.297}, "sites": [["La", "1a", 0, 0, 0], ["Cu", "3g", 0.5, 0, 0.5], ["Au", "2c", "1/3", "2/3", 0]], "relaxed_in": "r²SCAN", "starting_structure": "a calculated one from the Alexandria database"}, "ground_state": {"method": "r²SCAN", "program": "our DFT code", "energy_above_hull_meV_per_atom": 84, "magnetic_order": "none"}, "run_times": {"this_property": ["Our DFT code, r²SCAN single point with Bader charges (6 atoms, 972 k-points): 21 s on 4 vCPUs (AMD EPYC)."]}}